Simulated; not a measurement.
{"formula": "Fe3Ge2O8", "space_group": "P2_1/c", "property": "band gap and magnetic moments under pressure", "method": {"name": "r²SCAN+U (U = 2.5 eV on Fe), from cells of slightly less and more volume with the shape and atoms relaxed, at 0 K", "program": "dft", "known_error": "In our tests of r²SCAN on nine mostly stiff crystals without moments, the gap's dE/d ln V was on average 1.0 eV from the measured one and its dE/dP 7 meV per GPa, though a soft crystal's error per GPa can be many times that, and those tests say nothing of a magnet's slopes."}, "notes": ["The remaining notes are on the crystal's structure and ground state.", "In our tests on oxides, the gap in r²SCAN with a U missed measured ones by 0.5 eV on average, and was about as often too wide as too narrow.", "r²SCAN+U can choose the wrong magnetic order, or give one to a crystal that really has none."], "caution": "Some of these results are doubtful; see the notes after them.", "values": {"gap_slope_with_pressure_meV_per_GPa": -10.9, "gap_slope_with_log_volume_eV": 1.54, "least_direct_gap_slope_with_log_volume_eV": 0.95, "log_moment_slope_with_log_volume": 0.06, "hydrostatic_bulk_modulus_GPa": 141}, "structure": {"cell": {"a": 8.548, "b": 8.336, "c": 9.215, "beta": 117.65}, "sites": [["Fe", "4e", 0.07, 0.143, 0.1052], ["Fe", "4e", 0.1959, 0.6161, 0.8721], ["Fe", "4e", 0.3447, 0.6151, 0.6405], ["Ge", "4e", 0.2176, 0.5204, 0.2323], ["Ge", "4e", 0.3698, 0.2496, 0.4865], ["O", "4e", 0.0492, 0.1214, 0.6331], ["O", "4e", 0.0871, 0.5985, 0.6275], ["O", "4e", 0.1701, 0.6385, 0.3671], ["O", "4e", 0.2027, 0.1195, 0.3589], ["O", "4e", 0.2915, 0.6291, 0.1153], ["O", "4e", 0.297, 0.1315, 0.0993], ["O", "4e", 0.405, 0.1066, 0.8585], ["O", "4e", 0.4345, 0.6532, 0.8869]], "relaxed_in": "r²SCAN+U (U = 2.5 eV on Fe)", "starting_structure": "a measured one from the Crystallography Open Database"}, "ground_state": {"method": "r²SCAN+U", "program": "dft", "energy_above_hull_meV_per_atom": 14, "band_gap_eV": 1.28, "magnetic_order": "ferrimagnetic"}, "notes_on_the_results": {"notes": ["With 2% less and more volume (steps of 0.02 in ln V), and the shape and atoms relaxed, in the same magnetic order, the pressure changes by +2.92 and −2.72 GPa, which is a bulk modulus of 141 GPa. Each 1% of volume changes a by 0.40%, b by 0.29% and c by 0.33%, and the angles too.", "The r²SCAN+U gap changes by −29 meV when squeezed and by +32 meV when stretched, so dE/d ln V is 1.54 eV and dE/dP is −10.9 meV per GPa.", "The least direct gap changes by −19 meV when squeezed and by +19 meV when stretched, so its dE/d ln V is 0.95 eV and its dE/dP is −6.7 meV per GPa.", "The integral of the spin density's size, which is 1.01 μB per atom, changes by −0.13% when squeezed and by +0.13% when stretched, so d ln m/d ln V is 0.06. The net moment doesn't change.", "A slope of under 1 eV in the volume is within the method's error, so even its sign is unsure."]}, "run_times": {"this_property": ["r²SCAN+U relaxation in a fixed cell, 7 runs (52 atoms, 72 k-points, spin-polarised): from 1.8 min (2 steps) to 4.8 min (6 steps) on 16 vCPUs (AMD EPYC), summing to 25 min.", "r²SCAN+U single point with band energies, 3 runs (52 atoms, 72 k-points, spin-polarised): from 81 s (bands at 31 k-points) to 1.7 min (bands at 32 k-points) on 16 vCPUs (AMD EPYC), summing to 4.8 min.", "Together these used 7.9 vCPU-hours."]}}